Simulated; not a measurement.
{"formula": "SrHBr", "space_group": "P4/nmm", "property": "lattice thermal conductivity", "of": {"temperature_K": 600}, "method": {"name": "the phonons' Boltzmann equation with three-phonon, four-phonon and isotope scattering, and wave-like tunnelling between branches, on forces from r²SCAN", "program": "The DFT code, phono3py 4.13 and FourPhonon 1.3, with our own scripts for the force constants", "known_error": "In our tests near 300 K, some in PBEsol, crystals that were too anharmonic for this method or had imaginary modes came out at 0.3 to 4 times the measured value."}, "notes": ["Wavevectors q are in the reciprocal axes of the conventional cell.", "The remaining notes are on the crystal's structure and ground state.", "The gap in r²SCAN is typically 20 to 30% too narrow, by our tests."], "caution": "Some of these results are doubtful; see the notes after them.", "values": {"conductivity_W_per_m_K": null}, "structure": {"origin_choice": 2, "cell": {"a": 4.225, "c": 7.329}, "sites": [["Sr", "2c", 0.25, 0.25, 0.1866], ["H", "2a", 0.75, 0.25, 0], ["Br", "2c", 0.25, 0.25, 0.6531]], "relaxed_in": "r²SCAN", "starting_structure": "a calculated one from the Materials Project"}, "ground_state": {"method": "r²SCAN", "program": "dft", "energy_above_hull_meV_per_atom": 0, "magnetic_order": "none"}, "notes_on_the_results": {"notes": ["The conductivity isn't settled, since at 600 K the calculated widths of its phonons are on average 8.9% of their frequencies, and we trust this perturbation theory only up to 8%. The fitted force constants give no imaginary phonon.", "The solution itself came to 1.47 W/(m K), as a mean over directions. That and the figures below may be far off, and count as no values. In our tests, crystals that were too anharmonic mostly came out at 0.4 to 0.9 times their measured conductivities, but CuI at 4 times. The force constants were fitted to the forces in 108 randomly displaced supercells, with Born charges found by perturbation theory with r²SCAN.", "By direction, the solution came to 1.68 W/(m K) in the plane of a and b, and 1.04 along c.", "The heat capacity is 1.71 MJ/(m³ K). In displacements as large as classical thermal motion's, the cubic forces are 27% of the harmonic ones. The strongest bonds set that figure, which says little of a loosely held atom. Over all the modes, most of which carry little heat, the phonons' widths are on average 8.9% of their frequencies. Four-phonon collisions make 29% of the scattering of those that carry the heat.", "Half of the heat is carried by phonons below 71 cm⁻¹, and nine tenths below 115, in a spectrum that reaches 1031 and whose widest gap runs from 164 to 741. Half is carried by free paths of over 4.0 nm, in modes that hold 5.3% of the heat capacity. Half is carried by phonons that are faster than 2.0 km/s, and half by those that live longer than 2.1 ps. These medians follow whichever modes still carry the heat, so more scattering can raise them.", "By frequency, in steps of 20 cm⁻¹ from zero, the shares of the heat are 8, 17, 16, 18, 20, 14 and 3%, with 4% above 140. By branch, counted from the lowest at each wavevector, the first 6 carry 17, 17, 22, 8, 10 and 9%, and the other 12 together 18%.", "These are the 8 modes with the largest shares of the heat on this mesh of 2,025 wavevectors, each with its number of equivalent wavevectors, its frequency, speed and lifetime, and their joint share: branch 3 at q = (1/15, 0, 0), ×4, 21 cm⁻¹, 4.0 km/s, 27 ps, 4.0%; branch 3 at q = (1/15, 0, 1/9), ×8, 29 cm⁻¹, 4.0 km/s, 7.1 ps, 1.7%; branch 1 at q = (1/15, 1/15, 0), ×4, 18 cm⁻¹, 2.4 km/s, 35 ps, 1.5%; branch 2 at q = (1/15, 1/15, 1/9), ×8, 22 cm⁻¹, 2.4 km/s, 14 ps, 1.2%; branch 1 at q = (1/15, 0, 0), ×4, 13 cm⁻¹, 2.5 km/s, 19 ps, 1.1%; branch 3 at q = (2/15, 1/15, 1/9), ×16, 52 cm⁻¹, 3.8 km/s, 2.8 ps, 0.9%; branch 2 at q = (1/15, 0, 1/9), ×8, 19 cm⁻¹, 2.5 km/s, 9.1 ps, 0.9%; branch 2 at q = (1/15, 0, 0), ×4, 14 cm⁻¹, 2.6 km/s, 13 ps, 0.8%. The modes nearest Γ also stand for the longer waves that the mesh misses, so their shares, and those of the lowest frequencies, depend on the mesh. The four-phonon rates are sampled at random, so the lifetime and share of a mode that is scattered mostly that way can be far off.", "It would be 52% higher without four-phonon scattering, the same with one isotope of each element, and 2% lower by relaxation times, which treat every collision as resisting the flow. Tunnelling between modes gives 12% of it, or 0.18 W/(m K), which is left out of the shares of the heat above. Our own correction for the longest sound waves, which phono3py's mesh samples poorly, gives 5% of the conductivity. In grains of 100 nm, whose walls scatter every phonon, it is 1.34 W/(m K), or 91% as much. That includes 0.18 W/(m K) of tunnelling, which was calculated again with the walls' scattering added to the modes' widths. Of the heat in those grains, tunnelling aside, half is carried below 76 cm⁻¹ and nine tenths below 117, and the lowest three branches carry 52%. With tunnelling, the conductivity within such a grain is 1.52 W/(m K) along a, 1.52 along b and 0.97 along c. Tunnelling isn't calculated again for the mean values without four-phonon scattering and with one isotope of each element, but is held at 0.18 W/(m K).", "By the fitted force constants, the lowest optical mode at Γ is 87 cm⁻¹, moving the atoms mostly perpendicular to c, with 56% of its kinetic energy on Br and 44% on Sr; and the lowest mode of the waves that double the cell, at Z, is 47 cm⁻¹, moving the atoms mostly perpendicular to c, with 71% of its kinetic energy on Sr and 28% on Br. A mode can be low because its atoms are heavy, so these shares needn't show which atom is held most loosely.", "At 600 K its phonons are strongly damped. Heat then also shifts their frequencies, which is left out, and can change the value by a third or more. Hydrogen's zero-point motion is large, and its effect on the force constants is left out. In our test, r²SCAN gave LiH 1.5 times its measured conductivity, and NaH 3 times a pressed pellet's.", "A separate calculation of its harmonic spectrum, by frozen waves, found no imaginary mode at its own wavevectors."]}, "run_times": {"this_property": ["Drawing of randomly displaced supercells: 1 s on 4 vCPUs (Intel Xeon).", "r²SCAN single point, 112 runs: from 5 s (18 atoms, 2×2×2 k-mesh) to 17 s (30 atoms, 2×2×2 k-mesh) on 4 vCPUs, summing to 18 min.", "r²SCAN DFPT permittivity and Born charges with their ground state (6 atoms, 64 k-points, further k-points of its own for the field's response): 9 s on 4 vCPUs (AMD EPYC).", "phono3py and FourPhonon, phonon Boltzmann transport with three-phonon scattering and randomly sampled four-phonon processes, after a fit of force constants to given forces (6 atoms, 2,025 three-phonon q-points): 3.5 min on 16 vCPUs (Intel Xeon).", "Together these used 2.2 vCPU-hours."]}}